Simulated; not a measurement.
{"material": "Si₀.₃₁₂₅Ge₀.₆₈₇₅/Si on Si₀.₇₅Ge₀.₂₅(001)", "family": "junctions of silicon, germanium and tin", "design": {"substrate": "Si0.75Ge0.25", "face": "001", "first": "Si0.3125Ge0.6875", "second": "Si"}, "junction": "Si₀.₃₁₂₅Ge₀.₆₈₇₅/Si on Si₀.₇₅Ge₀.₂₅(001)", "substrate": "Si0.75Ge0.25", "face": "001", "method": "VASP. Each layer is strained to the substrate's lattice and relaxed in r²SCAN+rVV10. Its band edges are HSE06's, plus the shift that spin–orbit coupling gives the valence edge in r²SCAN. A superlattice of the two, relaxed in r²SCAN, lines them up. An alloy's conduction edge is the centre of its lowest unfolded valley. Its valence edge comes from the centre of its cell's three top levels, split again by the standard three-band formula, with its parents' calculated splitting under this strain and the cell's own strength of spin–orbit coupling.", "check_against_measurements": {"summary": "Against 19 measured junctions on (001), the barrier for holes missed by 0.10 eV on average, which passed narrowly. Most were measured by only one laboratory each, 17 have pure silicon as one side, and only three differ in tin, by up to 10%. The four barriers for electrons all join silicon to alloys with at most 35% germanium, so those in germanium-rich or tin alloys are unchecked, as are junctions of germanium with its tin alloys, the (110) face and the gaps.", "properties": {"barrier for holes": {"bar": "met", "least_change_taken_as_resolved": "0.2 eV"}, "barrier for electrons": {"bar": "missed, with only four measured junctions against the six needed, though those were 0.05 eV off on average", "least_change_taken_as_resolved": "0.2 eV"}}}, "limits": "The atoms are at rest and the interfaces abrupt. Each layer is taken as coherent and uniform, whether or not it could be grown so. This method's gaps are mostly too small, by up to about 0.3 eV in cubic III–V compounds, 0.5 in cubic II–VI ones and 0.9 in ZnO, so it can close a narrow gap that is really open. Against the centre of the top levels in cells of 256 atoms, in r²SCAN without spin–orbit coupling, an alloy's valence edge was mostly within 0.04 eV, but up to 0.12 too low in alloys of very unlike anions, whose highest, partly localised level lay up to 0.18 above it. The small cell also mixes the valleys, so the conduction edge can lie 0.3 eV above the cell's lowest level, and is then uncertain by about 0.1.", "definition": "A barrier is the step in energy that a carrier meets in passing from the first layer into the second, as the mean of the superlattice's two interfaces. For electrons it is the second layer's conduction edge less the first's, and for holes the first layer's valence edge less the second's.", "barriers_eV": {"HSE06": {"electrons": -0.401, "holes": 0.521}, "HSE06 with spin–orbit coupling": {"electrons": -0.401, "holes": 0.591}}, "alignment_as_calculated": "of type II, with electrons in the second layer and holes in the first, whose edges lie 0.37 eV apart", "first_layer": {"material": "Si0.3125Ge0.6875", "cell": "one special quasirandom structure of 32 atoms", "unstrained_a_by_Vegards_law_A": 5.582, "mean_strain_in_plane_percent": -1.72, "strain_along_growth_axis_percent": 1.06, "mean_tensile_stress_in_plane_GPa": -2.7, "mean_bond_lengths_A": {"Ge–Ge": 2.422, "Si–Ge": 2.383, "Si–Si": 2.348}, "band_gap_eV": {"HSE06": 0.845, "HSE06 with spin–orbit coupling": 0.771}, "HSE06_valleys_above_conduction_edge_eV": {"Δ": [0.0, 0.0, 0.23], "X": [0.13, 0.13, 0.32], "L": [0.34, 0.35, 0.35, 0.35], "Γ": [1.2]}, "splitting_of_top_two_valence_bands_from_its_parents_under_this_strain_eV": 0.1, "small_cells_own_highest_level_above_the_valence_edge_eV": -0.002, "structure_before_relaxing": {"cell_A": [[7.758, 0.0, 0.0], [0.0, 7.758, 0.0], [0.0, 0.0, 11.348]], "symbols": ["Si", "Si", "Ge", "Ge", "Si", "Ge", "Si", "Si", "Si", "Ge", "Ge", "Ge", "Ge", "Ge", "Si", "Ge", "Ge", "Ge", "Ge", "Si", "Ge", "Ge", "Ge", "Ge", "Ge", "Ge", "Ge", "Ge", "Ge", "Ge", "Si", "Si"], "positions_A": [[0.0, 0.0, 0.709], [1.94, 0.0, 2.128], [1.94, 1.94, 3.546], [0.0, 1.94, 4.965], [0.0, 0.0, 6.383], [1.94, 0.0, 7.801], [1.94, 1.94, 9.22], [0.0, 1.94, 10.638], [0.0, 3.879, 0.709], [1.94, 3.879, 2.128], [1.94, 5.819, 3.546], [0.0, 5.819, 4.965], [0.0, 3.879, 6.383], [1.94, 3.879, 7.801], [1.94, 5.819, 9.22], [0.0, 5.819, 10.638], [3.879, 0.0, 0.709], [5.819, 0.0, 2.128], [5.819, 1.94, 3.546], [3.879, 1.94, 4.965], [3.879, 0.0, 6.383], [5.819, 0.0, 7.801], [5.819, 1.94, 9.22], [3.879, 1.94, 10.638], [3.879, 3.879, 0.709], [5.819, 3.879, 2.128], [5.819, 5.819, 3.546], [3.879, 5.819, 4.965], [3.879, 3.879, 6.383], [5.819, 3.879, 7.801], [5.819, 5.819, 9.22], [3.879, 5.819, 10.638]]}, "structure_after_relaxing": {"cell_A": [[7.758, 0.0, 0.0], [0.0, 7.758, 0.0], [0.0, 0.0, 11.282]], "symbols": ["Si", "Si", "Ge", "Ge", "Si", "Ge", "Si", "Si", "Si", "Ge", "Ge", "Ge", "Ge", "Ge", "Si", "Ge", "Ge", "Ge", "Ge", "Si", "Ge", "Ge", "Ge", "Ge", "Ge", "Ge", "Ge", "Ge", "Ge", "Ge", "Si", "Si"], "positions_A": [[0.028, 0.024, 0.695], [1.918, 0.001, 2.084], [1.958, 1.91, 3.515], [0.003, 1.91, 4.964], [0.005, -0.007, 6.37], [1.913, 0.003, 7.79], [1.905, 1.935, 9.192], [0.03, 1.935, 10.604], [0.006, 3.855, 0.673], [1.914, 3.878, 2.088], [1.924, 5.848, 3.49], [0.009, 5.85, 4.958], [0.008, 3.887, 6.365], [1.939, 3.876, 7.813], [1.956, 5.823, 9.186], [0.004, 5.822, 10.583], [3.849, -0.03, 0.69], [5.841, 0.005, 2.078], [5.799, 1.936, 3.537], [3.874, 1.935, 4.93], [3.874, 0.026, 6.347], [5.844, -0.023, 7.765], [5.856, 1.931, 9.199], [3.851, 1.931, 10.555], [3.876, 3.909, 0.665], [5.847, 3.874, 2.082], [5.835, 5.822, 3.514], [3.87, 5.822, 4.924], [3.869, 3.851, 6.342], [5.817, 3.902, 7.79], [5.802, 5.829, 9.191], [3.875, 5.829, 10.534]]}}, "second_layer": {"material": "Si", "cell": "four atoms", "unstrained_a_by_Vegards_law_A": 5.432, "mean_strain_in_plane_percent": 0.99, "strain_along_growth_axis_percent": -0.77, "mean_tensile_stress_in_plane_GPa": 1.8, "mean_bond_lengths_A": {"Si–Si": 2.362}, "band_gap_eV": {"HSE06": 0.964, "HSE06 with spin–orbit coupling": 0.961}, "HSE06_valleys_above_conduction_edge_eV": {"Δ": [0.16, 0.16, 0.0], "X": [0.31, 0.31, 0.16], "L": [1.12, 1.12, 1.12, 1.12], "Γ": [2.22]}, "r2SCAN_splitting_of_top_two_valence_bands_eV": 0.117, "structure_before_relaxing": {"cell_A": [[3.879, 0.0, 0.0], [0.0, 3.879, 0.0], [0.0, 0.0, 5.382]], "symbols": ["Si", "Si", "Si", "Si"], "positions_A": [[0.0, 0.0, 0.673], [1.94, 0.0, 2.018], [1.94, 1.94, 3.364], [0.0, 1.94, 4.709]]}, "structure_after_relaxing": {"cell_A": [[3.879, 0.0, 0.0], [0.0, 3.879, 0.0], [0.0, 0.0, 5.39]], "symbols": ["Si", "Si", "Si", "Si"], "positions_A": [[-0.0, 0.0, 0.674], [1.94, -0.0, 2.021], [1.94, 1.94, 3.369], [0.0, 1.94, 4.716]]}}, "superlattice_before_relaxing": {"cell_A": [[7.758, 0.0, 0.0], [0.0, 7.758, 0.0], [0.0, 0.0, 33.093]], "symbols": ["Si", "Si", "Ge", "Ge", "Si", "Ge", "Si", "Si", "Si", "Ge", "Ge", "Ge", "Ge", "Ge", "Si", "Ge", "Ge", "Ge", "Ge", "Si", "Ge", "Ge", "Ge", "Ge", "Ge", "Ge", "Ge", "Ge", "Ge", "Ge", "Si", "Si", "Si", "Si", "Ge", "Ge", "Si", "Ge", "Ge", "Ge", "Ge", "Ge", "Ge", "Si", "Ge", "Ge", "Ge", "Ge", "Si", "Si", "Si", "Si", "Si", "Si", "Si", "Si", "Si", "Si", "Si", "Si", "Si", "Si", "Si", "Si", "Si", "Si", "Si", "Si", "Si", "Si", "Si", "Si", "Si", "Si", "Si", "Si", "Si", "Si", "Si", "Si", "Si", "Si", "Si", "Si", "Si", "Si", "Si", "Si", "Si", "Si", "Si", "Si", "Si", "Si", "Si", "Si"], "positions_A": [[0.028, 0.024, 0.695], [1.918, 0.001, 2.084], [1.958, 1.91, 3.515], [0.003, 1.91, 4.964], [0.005, 7.751, 6.37], [1.913, 0.003, 7.79], [1.905, 1.935, 9.192], [0.03, 1.935, 10.604], [0.006, 3.855, 0.673], [1.914, 3.878, 2.088], [1.924, 5.848, 3.49], [0.009, 5.85, 4.958], [0.008, 3.887, 6.365], [1.939, 3.876, 7.813], [1.956, 5.823, 9.186], [0.004, 5.822, 10.583], [3.849, 7.729, 0.69], [5.841, 0.005, 2.078], [5.799, 1.936, 3.537], [3.874, 1.935, 4.93], [3.874, 0.026, 6.347], [5.844, 7.736, 7.765], [5.856, 1.931, 9.199], [3.851, 1.931, 10.555], [3.876, 3.909, 0.665], [5.847, 3.874, 2.082], [5.835, 5.822, 3.514], [3.87, 5.822, 4.924], [3.869, 3.851, 6.342], [5.817, 3.902, 7.79], [5.802, 5.829, 9.191], [3.875, 5.829, 10.534], [0.028, 0.024, 11.977], [1.918, 0.001, 13.366], [1.958, 1.91, 14.797], [0.003, 1.91, 16.246], [0.006, 3.855, 11.955], [1.914, 3.878, 13.37], [1.924, 5.848, 14.772], [0.009, 5.85, 16.24], [3.849, 7.729, 11.972], [5.841, 0.005, 13.36], [5.799, 1.936, 14.819], [3.874, 1.935, 16.212], [3.876, 3.909, 11.947], [5.847, 3.874, 13.364], [5.835, 5.822, 14.796], [3.87, 5.822, 16.206], [0.0, 0.0, 17.597], [1.94, 0.0, 18.944], [1.94, 1.94, 20.292], [0.0, 1.94, 21.639], [0.0, 0.0, 22.987], [1.94, 0.0, 24.334], [1.94, 1.94, 25.682], [0.0, 1.94, 27.029], [0.0, 0.0, 28.377], [1.94, 0.0, 29.724], [1.94, 1.94, 31.072], [0.0, 1.94, 32.419], [0.0, 3.879, 17.597], [1.94, 3.879, 18.944], [1.94, 5.819, 20.292], [0.0, 5.819, 21.639], [0.0, 3.879, 22.987], [1.94, 3.879, 24.334], [1.94, 5.819, 25.682], [0.0, 5.819, 27.029], [0.0, 3.879, 28.377], [1.94, 3.879, 29.724], [1.94, 5.819, 31.072], [0.0, 5.819, 32.419], [3.879, 0.0, 17.597], [5.819, 0.0, 18.944], [5.819, 1.94, 20.292], [3.879, 1.94, 21.639], [3.879, 0.0, 22.987], [5.819, 0.0, 24.334], [5.819, 1.94, 25.682], [3.879, 1.94, 27.029], [3.879, 0.0, 28.377], [5.819, 0.0, 29.724], [5.819, 1.94, 31.072], [3.879, 1.94, 32.419], [3.879, 3.879, 17.597], [5.819, 3.879, 18.944], [5.819, 5.819, 20.292], [3.879, 5.819, 21.639], [3.879, 3.879, 22.987], [5.819, 3.879, 24.334], [5.819, 5.819, 25.682], [3.879, 5.819, 27.029], [3.879, 3.879, 28.377], [5.819, 3.879, 29.724], [5.819, 5.819, 31.072], [3.879, 5.819, 32.419]]}, "superlattice_after_relaxing": {"cell_A": [[7.758, 0.0, 0.0], [0.0, 7.758, 0.0], [0.0, 0.0, 33.093]], "symbols": ["Si", "Si", "Ge", "Ge", "Si", "Ge", "Si", "Si", "Si", "Ge", "Ge", "Ge", "Ge", "Ge", "Si", "Ge", "Ge", "Ge", "Ge", "Si", "Ge", "Ge", "Ge", "Ge", "Ge", "Ge", "Ge", "Ge", "Ge", "Ge", "Si", "Si", "Si", "Si", "Ge", "Ge", "Si", "Ge", "Ge", "Ge", "Ge", "Ge", "Ge", "Si", "Ge", "Ge", "Ge", "Ge", "Si", "Si", "Si", "Si", "Si", "Si", "Si", "Si", "Si", "Si", "Si", "Si", "Si", "Si", "Si", "Si", "Si", "Si", "Si", "Si", "Si", "Si", "Si", "Si", "Si", "Si", "Si", "Si", "Si", "Si", "Si", "Si", "Si", "Si", "Si", "Si", "Si", "Si", "Si", "Si", "Si", "Si", "Si", "Si", "Si", "Si", "Si", "Si"], "positions_A": [[0.024, 0.009, 0.69], [1.917, 0.009, 2.077], [1.955, 1.908, 3.518], [0.004, 1.908, 4.971], [0.006, 7.75, 6.374], [1.913, 0.002, 7.794], [1.904, 1.934, 9.196], [0.032, 1.934, 10.608], [0.001, 3.87, 0.668], [1.91, 3.871, 2.086], [1.926, 5.85, 3.482], [0.011, 5.851, 4.957], [0.009, 3.888, 6.368], [1.939, 3.876, 7.818], [1.955, 5.824, 9.19], [0.005, 5.823, 10.586], [3.852, 7.759, 0.681], [5.842, 0.007, 2.081], [5.802, 1.935, 3.543], [3.873, 1.935, 4.932], [3.873, 0.026, 6.35], [5.845, 7.734, 7.769], [5.859, 1.93, 9.203], [3.849, 1.929, 10.556], [3.88, 3.879, 0.667], [5.849, 3.872, 2.089], [5.832, 5.823, 3.516], [3.868, 5.822, 4.925], [3.868, 3.851, 6.345], [5.817, 3.903, 7.793], [5.803, 5.828, 9.195], [3.875, 5.831, 10.534], [0.03, 0.023, 11.981], [1.917, -0.0, 13.371], [1.964, 1.913, 14.795], [0.004, 1.935, 16.236], [0.006, 3.855, 11.956], [1.916, 3.879, 13.368], [1.924, 5.845, 14.78], [0.003, 5.824, 16.25], [3.848, 7.727, 11.974], [5.842, 0.005, 13.362], [5.793, 1.94, 14.818], [3.873, 1.935, 16.225], [3.876, 3.911, 11.943], [5.844, 3.873, 13.359], [5.833, 5.818, 14.794], [3.875, 5.822, 16.22], [-0.0, 0.004, 17.635], [1.949, 0.004, 18.957], [1.943, 1.941, 20.303], [-0.001, 1.94, 21.643], [-0.0, -0.001, 22.986], [1.939, -0.0, 24.334], [1.94, 1.94, 25.68], [-0.001, 1.94, 27.023], [0.0, -0.001, 28.365], [1.936, -0.0, 29.712], [1.933, 1.94, 31.053], [0.005, 1.935, 32.418], [0.005, 3.876, 17.623], [1.947, 3.875, 18.953], [1.945, 5.818, 20.295], [-0.001, 5.818, 21.636], [-0.0, 3.881, 22.987], [1.939, 3.88, 24.334], [1.941, 5.819, 25.68], [-0.001, 5.818, 27.022], [-0.002, 3.88, 28.367], [1.935, 3.88, 29.712], [1.928, 5.818, 31.057], [0.005, 5.822, 32.432], [3.879, 0.023, 17.596], [5.809, 0.004, 18.955], [5.816, 1.942, 20.3], [3.88, 1.94, 21.648], [3.88, -0.001, 22.99], [5.819, -0.0, 24.334], [5.818, 1.94, 25.679], [3.88, 1.94, 27.027], [3.88, -0.0, 28.372], [5.824, -0.001, 29.713], [5.827, 1.934, 31.063], [3.875, 1.937, 32.379], [3.873, 3.856, 17.589], [5.811, 3.875, 18.943], [5.814, 5.816, 20.292], [3.88, 5.819, 21.644], [3.879, 3.88, 22.99], [5.819, 3.88, 24.334], [5.818, 5.819, 25.679], [3.88, 5.818, 27.027], [3.882, 3.88, 28.375], [5.824, 3.88, 29.722], [5.832, 5.824, 31.066], [3.875, 5.823, 32.379]]}, "run_times": ["r²SCAN+rVV10 relaxation of a strained layer in VASP, 2 runs (4 to 32 atoms): 111 to 2,007 s each on 16 vCPUs (AMD EPYC).", "r²SCAN and HSE06 levels of a strained layer in VASP, 2 runs (4 to 32 atoms): 34 to 2,650 s each on 16 vCPUs (AMD EPYC, Intel Xeon).", "r²SCAN levels of a strained layer, without and with spin–orbit coupling, in VASP, 2 runs (4 to 32 atoms): 35 to 1,078 s each on 16 vCPUs (AMD EPYC, Intel Xeon).", "r²SCAN relaxation of the superlattice in VASP (96 atoms): 354 s on 60 vCPUs (Intel Xeon)."]}